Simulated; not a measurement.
{"reaction": "GeH3(NEtMe) → GeH2 + HNEtMe", "what": "Reductive elimination of H–NEtMe from (ethylmethylamino)germane, in the gas", "ligands": {"NEtMe": "ethylmethylamido"}, "about": "Each species is calculated as one uncharged molecule in vacuum, in its lowest form found, whatever its form in a real solid, liquid or vapour. Molecules are chosen to fill series, and some have never been made.", "series": ["Reductive elimination of H–NEtMe from MH3(NEtMe), in the gas", "Reductive elimination of H–X from GeH3X, in the gas"], "method": {"program": "The DFT code, in Gaussian basis sets, with all electrons and scalar relativity (X2C).", "structures": "Shapes, conformers and spins were searched with the learned potential OrbMol-v2. The lowest few of each spin were then relaxed in PBE0-D3(BJ), which also gave the harmonic vibrations. That used x2c-TZVPPall on C and H, and the energies' basis on other atoms.", "energies": "Single points on those structures, each with a search for lower electronic states, in x2c-TZVPPall (quadruple zeta from K on) with added diffuse functions, and with no counterpoise correction. Open shells are unrestricted, and so is a singlet where that lowers it. Each species has the spin that is lowest in ωB97M-V, which is the main method. ωB97M(2) is a double hybrid.", "CCSD(T)": "On restricted Hartree–Fock orbitals, in x2c-TZVPPall, plus MP2's change on going to x2c-QZVPPall with added diffuse functions. Hf to Hg instead have cc-pwCVTZ-PP and cc-pwCVQZ-PP, with core potentials. The valence is correlated, with any shells just under it, and the rest is frozen. It isn't extrapolated to a complete basis.", "thermal_terms": "An ideal gas at 1 bar, of rigid rotors with PBE0-D3(BJ)'s unscaled harmonic vibrations. The entropy of modes under about 100 cm⁻¹ is damped by Grimme's formula. Only one conformer counts, so entropies and free energies of floppy molecules are rough. All the methods share these terms, and the spin–orbit shift.", "charges_and_bond_orders": "Intrinsic charges and spin populations come from the DFT code's own form of intrinsic atomic orbitals, and bond orders are Wiberg–Mayer indices in similar orbitals.", "spin_orbit_coupling": "Only degenerate radicals' first-order lowering is counted, from their PBE0 orbitals, or for a free atom from the DFT code's built-in PBE atom."}, "check_against_measurements": "This reaction counts as unchecked, as the check had too few cases like it. On 16 measured enthalpies of reductive elimination (of H2, CH4, SiH4 or a halogen, mostly from groups 13 and 14), ωB97M-V is off by a mean of 11 kJ/mol (3.7%), and passes the marks that were set beforehand.", "check_of_the_search": "Of 139 random reactions that were searched again, with 2.5 times the effort and other random starts, 0 of 263 species and 2 of 32 saddles came out over 4 kJ/mol lower. The largest fall in a barrier was 41 kJ/mol (13%). The reaction enthalpies moved by a mean of 0.1 kJ/mol (0.04%). That leaves out 1 whose repeat hadn't ended.", "products_less_reactants": {"enthalpy_at_298_K_kJ_per_mol": {"ωB97M-V": 137.7, "PBE0-D3(BJ)": 149.5, "r²SCAN-D4": 158.4, "ωB97M(2)": 151.0, "CCSD(T)": 147.3}, "agreement": "The 5 values agree on its sign. They span 21 kJ/mol, or 15% of ωB97M-V's.", "its_parts_kJ_per_mol": {"ωB97M-V electronic energy": 138.8, "spin–orbit shift": 0.0, "PBE0-D3(BJ) zero-point energy": -4.7, "heating to 298 K": 3.6}, "PBE0-D3(BJ)_entropy_at_298_K_J_per_mol_K": 158, "ωB97M-V_Gibbs_energy_at_1_bar_kJ_per_mol": {"298 K": 91, "500 K": 58, "700 K": 27}, "D3(BJ)_dispersion's_part_of_PBE0's_value_kJ_per_mol": 10.1}, "barrier": {"path": "One step, in the reactant's spin, in which a hydrogen moves from the centre to the ligand, which leaves. No other mechanism was searched, and one may be faster.", "search": "It's the lowest found in 24 tries with the learned potential OrbMol-v2, refined in PBE0-D3(BJ). Only the potential's own saddle, which lies close by, was followed downhill to both sides.", "check_against_measurements": "This reaction counts as unchecked, as the check had too few cases like it. A check on 9 measured activation energies (of β-hydride elimination from alkyls of B, Al and Ga, and of the decay of SiH4, Si2H6 and GeH4) missed its marks, as only 5 gave a saddle in PBE0. With ωB97M-V added for such saddles, 9 of the same cases give one, and ωB97M-V is off by a mean of 10 kJ/mol (6.3%), and most on Si2H6, whose saddle lies under its products. Its changes between like molecules are 83% off, and too few are clear for a verdict.", "from_the_separate_reactants_to_the_saddle_without_tunnelling": {"enthalpy_at_298_K_kJ_per_mol": {"ωB97M-V": 215.5, "PBE0-D3(BJ)": 202.5, "r²SCAN-D4": 193.7, "ωB97M(2)": 218.3, "CCSD(T)": 213.2}, "agreement": "The 5 values agree on its sign. They span 25 kJ/mol, or 11% of ωB97M-V's.", "its_parts_kJ_per_mol": {"ωB97M-V electronic energy": 223.4, "spin–orbit shift": 0.0, "PBE0-D3(BJ) zero-point energy": -7.6, "heating to 298 K": -0.3}, "PBE0-D3(BJ)_entropy_at_298_K_J_per_mol_K": -1, "ωB97M-V_Gibbs_energy_at_1_bar_kJ_per_mol": {"298 K": 216, "500 K": 216, "700 K": 216}, "D3(BJ)_dispersion's_part_of_PBE0's_value_kJ_per_mol": -1.3}, "saddle_in_PBE0-D3(BJ)": {"imaginary_wavenumber_cm⁻¹": 1473, "breaking": [{"bond": "Ge–H", "length_Å": 1.613, "order": 0.68}, {"bond": "Ge–N", "length_Å": 1.993, "order": 0.83}], "forming": [{"bond": "N–H", "length_Å": 1.505, "order": 0.27}], "moving_hydrogen's_intrinsic_charge_e": 0.14, "centre's_intrinsic_charge_e": 0.25, "atoms_Å": "Ge 0.000 0.000 0.000; H -0.890 1.329 -0.207; H -0.241 -1.440 -0.509; H 0.930 -0.124 1.224; C -1.821 -0.351 3.087; C -1.837 0.879 2.194; N -1.740 0.578 0.782; C -2.895 -0.018 0.167; H -2.688 -0.988 2.906; H -1.831 -0.063 4.140; H -0.920 -0.944 2.910; H -2.752 1.459 2.369; H -1.000 1.533 2.456; H -3.058 -1.058 0.480; H -3.799 0.559 0.391; H -2.764 -0.025 -0.920"}}, "rates": {"method": "Transition-state theory for this one path, with no tunnelling or recrossing. It's capped where the step or its reverse would outrun the collisions of hard spheres 5 Å across. It's the forward rate alone, in the high-pressure limit, so a small molecule at a reactor's pressure can be far slower, and a surface far faster. The rates aren't checked against measurements, and an error of 10 kJ/mol changes one 8-fold at 300 °C. The methods share their entropies, whose error can be tenfold too, and isn't in the spread.", "200 °C": {"log10_of_the_rate_per_s": {"ωB97M-V": -10.8, "PBE0-D3(BJ)": -9.4, "r²SCAN-D4": -8.4, "ωB97M(2)": -11.1, "CCSD(T)": -10.6}, "spread_across_methods_in_powers_of_ten": 2.7, "in_ωB97M-V": {"set_by": "the saddle", "ΔH_kJ_per_mol": 215, "log10_of_the_prefactor_of_exp(−ΔH/RT)_per_s": 12.9}}, "300 °C": {"log10_of_the_rate_per_s": {"ωB97M-V": -6.6, "PBE0-D3(BJ)": -5.4, "r²SCAN-D4": -4.6, "ωB97M(2)": -6.9, "CCSD(T)": -6.4}, "spread_across_methods_in_powers_of_ten": 2.2, "in_ωB97M-V": {"set_by": "the saddle", "ΔH_kJ_per_mol": 215, "log10_of_the_prefactor_of_exp(−ΔH/RT)_per_s": 12.9}}, "400 °C": {"log10_of_the_rate_per_s": {"ωB97M-V": -3.6, "PBE0-D3(BJ)": -2.6, "r²SCAN-D4": -1.9, "ωB97M(2)": -3.8, "CCSD(T)": -3.4}, "spread_across_methods_in_powers_of_ten": 1.9, "in_ωB97M-V": {"set_by": "the saddle", "ΔH_kJ_per_mol": 214, "log10_of_the_prefactor_of_exp(−ΔH/RT)_per_s": 13.0}}}, "species": [{"species": "GeH3(NEtMe)", "name": "(ethylmethylamino)germane", "formula": "C3H11GeN", "spin": "singlet", "starts_relaxed": {"by the learned potential": 24, "by DFT, until clearly higher": 3}, "in_PBE0-D3(BJ)": {"bonds_to_the_centre": [{"ligand": "H", "count": 2, "distances_Å": {"Ge–H": 1.527}, "bond_order": 0.96, "relaxed_force_constant_N_per_m": 270, "ligand's_intrinsic_charge_e": -0.09}, {"ligand": "H", "count": 1, "distances_Å": {"Ge–H": 1.543}, "bond_order": 0.91, "relaxed_force_constant_N_per_m": 249, "ligand's_intrinsic_charge_e": -0.13}, {"ligand": "NEtMe", "count": 1, "distances_Å": {"Ge–N": 1.836}, "bond_order": 0.88, "relaxed_force_constant_N_per_m": 324, "ligand's_intrinsic_charge_e": -0.31}], "angles_degrees": {"H–Ge–H": [109, 112], "H–Ge–N": [107, 113]}, "centre's_charge_e": {"intrinsic": 0.62, "Bader": 1.6}, "dipole_moment_D": 0.49, "highest_filled_level_eV": -6.27, "orbital_gap_eV": 6.04, "zero_point_energy_kJ_per_mol": 351.0, "entropy_at_298_K_J_per_mol_K": 371, "strongest_harmonic_infrared_bands_[cm⁻¹,km/mol]": [[841, 190], [2074, 164], [2152, 89], [2162, 123], [2950, 90]], "atoms_Å": "Ge 0.000 0.000 0.000; H -1.359 -0.517 0.468; H 0.864 0.479 1.164; H -0.219 1.165 -0.987; C 3.104 -2.437 -1.156; C 2.264 -1.171 -1.122; N 0.878 -1.418 -0.768; C 0.135 -2.115 -1.794; H 3.052 -2.953 -0.196; H 2.771 -3.127 -1.932; H 4.148 -2.192 -1.363; H 2.692 -0.491 -0.379; H 2.343 -0.658 -2.097; H 0.542 -3.117 -1.959; H 0.139 -1.591 -2.764; H -0.905 -2.241 -1.484"}}, {"species": "GeH2", "name": "germylene", "formula": "H2Ge", "spin": "singlet", "spins_tried": ["singlet", "triplet"], "starts_relaxed": {"by the learned potential": 18, "by DFT, until clearly higher": 6}, "in_PBE0-D3(BJ)": {"bonds_to_the_centre": [{"ligand": "H", "count": 2, "distances_Å": {"Ge–H": 1.589}, "bond_order": 0.99, "relaxed_force_constant_N_per_m": 214, "ligand's_intrinsic_charge_e": -0.1}], "angles_degrees": {"H–Ge–H": [91]}, "centre's_charge_e": {"intrinsic": 0.2, "Bader": 0.81}, "dipole_moment_D": 0.24, "highest_filled_level_eV": -6.96, "orbital_gap_eV": 3.93, "zero_point_energy_kJ_per_mol": 28.4, "entropy_at_298_K_J_per_mol_K": 220, "strongest_harmonic_infrared_bands_[cm⁻¹,km/mol]": [[932, 56], [1906, 318], [1917, 357]], "atoms_Å": "Ge 0.000 0.000 0.000; H 1.074 0.072 -1.170; H 0.936 -0.985 0.825"}}, {"species": "HNEtMe", "name": "ethylmethylamine", "formula": "C3H9N", "smiles": "CCNC", "spin": "singlet"}], "run_times": ["search over shapes, conformers and spins, with the learned potential OrbMol-v2, 3 runs (3 to 16 atoms): 16 to 77 s each on 4 vCPUs (AMD EPYC).", "PBE0-D3(BJ) relaxations and vibrations, in the DFT code (16 atoms): 219 s on 8 vCPUs (AMD EPYC).", "single points in four functionals, with PBE0's charges and bond orders, in the DFT code, 2 runs (16 atoms): 54 to 103 s each on 8 vCPUs (AMD EPYC).", "PBE0-D3(BJ) relaxations and vibrations, in the DFT code, 2 runs (3 to 13 atoms): 25 to 26 s each on 4 vCPUs (AMD EPYC).", "single points in four functionals, with PBE0's charges and bond orders, in the DFT code, 2 runs (3 to 13 atoms): 13 to 39 s each on 4 vCPUs (AMD EPYC).", "CCSD(T) in a triple-zeta basis, and MP2 in a quadruple-zeta one, in the DFT code, 2 runs (16 atoms): 86 to 104 s each on 16 vCPUs (AMD EPYC).", "CCSD(T) in a triple-zeta basis, and MP2 in a quadruple-zeta one, in the DFT code (3 atoms): 5 s on 4 vCPUs (AMD EPYC).", "CCSD(T) in a triple-zeta basis, and MP2 in a quadruple-zeta one, in the DFT code (13 atoms): 26 s on 8 vCPUs (AMD EPYC).", "search for the saddle point, with the learned potential OrbMol-v2 (16 atoms): 338 s on 4 vCPUs (AMD EPYC).", "PBE0-D3(BJ) saddle search and vibrations, in the DFT code (16 atoms): 78 s on 8 vCPUs (AMD EPYC)."]}